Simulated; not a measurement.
{"formula": "HfPtCuZn", "space_group": "F-43m", "property": "plasma frequency and Fermi velocity", "method": {"name": "r²SCAN", "program": "The DFT code and BoltzTraP2 26.3.1", "known_error": "In our tests on 28 metals, its plasma frequencies missed the measured ones by 13% in the median and were mostly too high, most of all in the magnets Fe and FeSn, at 1.7 and 2.6 times the measured."}, "notes": ["BoltzTraP2 interpolated the bands from 120 irreducible k-points. The sums over the Fermi surface are at 300 K, without spin–orbit coupling. The plasma frequency is Drude's, unscreened. All electrons are taken to have one mean free path λ, which isn't calculated. Correlations that make electrons heavier are left out."], "values": {"plasma_frequency_eV": 5.13, "rms_fermi_velocity_1e5_m_per_s": 5.58, "resistivity_times_mean_free_path_1e-16_ohm_m2": 10.8}, "structure": {"cell": {"a": 6.277}, "sites": [["Hf", "4a", 0, 0, 0], ["Pt", "4c", 0.25, 0.25, 0.25], ["Cu", "4d", 0.75, 0.75, 0.75], ["Zn", "4b", 0.5, 0.5, 0.5]], "relaxed_in": "r²SCAN", "starting_structure": "a calculated one from the Open Quantum Materials Database"}, "ground_state": {"method": "r²SCAN", "program": "dft", "energy_above_hull_meV_per_atom": 88, "magnetic_order": "none"}, "notes_on_the_results": {"notes": ["On their own k-mesh, these sums have 0.50 states per eV and atom at the Fermi level."]}, "run_times": {"this_property": ["r²SCAN single point with band energies, 3 runs (4 atoms, 9×9×9 k-mesh): from 8 s (bands at 56 k-points) to 16 s (bands at 120 k-points) on 4 vCPUs, summing to 38 s.", "BoltzTraP2, band interpolation and Boltzmann transport, 2 runs (4 atoms, 4 bands): 9 s (56 irreducible k-points) and 9 s (120 irreducible k-points) on 4 vCPUs (Intel Xeon).", "Together these used 3.7 vCPU-minutes."]}}